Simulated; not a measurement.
{"formula": "Cd2GeSiP4", "space_group": "I-4", "property": "point defect", "of": {"defect": "As on Si's site"}, "method": {"name": "DD-RSH-CAM supercell at one k-point, with the atoms held where r²SCAN left them after a search in PBEsol, and corrected for its size", "program": "VASP 6.6.1, with our DFT code for the band gap and the permittivities, and pydefect 0.10.1 for the correction", "known_error": "Seventeen donors' levels were 0.19 eV from measured ones on average, but the six deeper than 0.1 eV were 0.4 off and the worst 1.7."}, "notes": ["Charges from +1 to −1 were calculated, in a supercell of 48 atoms whose images lie 10.5 Å apart. There, at one mean-value k-point, away from Γ, VASP relaxed eleven defect structures with PBEsol, and then, with r²SCAN, the best at each charge that the defect held. A relaxation stops, often at its first step in the second functional, once it is predicted to gain under 4 meV more in the first or 8 meV in the second, and that gain is counted. One that runs out of steps may have up to 50 meV left. The size correction (after Kumagai and Oba) uses a static permittivity of 12.5 to 12.8 by axis.", "Only the nearest neighbours are listed, so longer bonds may be left out.", "The remaining notes are on the crystal's structure and ground state.", "The gap in r²SCAN is typically 20 to 30% too narrow, by our tests."], "caution": "Some of these results are doubtful; see the notes after them.", "values": {"host_band_gap_eV": 2.09, "stable_charges": [1, 0, -1], "transition_levels": [{"charges": "+1/0", "above_valence_band_eV": 1.53, "below_conduction_band_eV": 0.56}, {"charges": "0/-1", "above_valence_band_eV": 1.68, "below_conduction_band_eV": 0.41}]}, "structure": {"cell": {"a": 5.728, "c": 10.65}, "sites": [["Cd", "2a", 0, 0, 0], ["Cd", "2c", 0, 0.5, 0.25], ["Ge", "2b", 0, 0, 0.5], ["Si", "2d", 0, 0.5, 0.75], ["P", "8g", 0.2101, 0.2561, 0.628]], "relaxed_in": "r²SCAN", "starting_structure": "a calculated one from the Open Quantum Materials Database"}, "ground_state": {"method": "r²SCAN", "program": "our DFT code", "energy_above_hull_meV_per_atom": 0, "magnetic_order": "none"}, "notes_on_the_results": {"notes": ["VASP then ran DD-RSH-CAM on three of the defect's structures and on the perfect cell, with the atoms held. Those are the states that were stable in r²SCAN or might become so, and the hybrid hasn't tested any other charge. The valence-band top is the perfect cell's highest level, moved by r²SCAN's step from its k-point to the true top, and the gap of 2.1 eV is DD-RSH-CAM's by our DFT code. DD-RSH-CAM's share of exact exchange falls from 100% at short range to 10% at long range, which is the inverse of the crystal's electronic permittivity, and is half way between at 0.4 Å.", "As the Fermi level rises through the gap, the defect's charge goes from +1 to 0, then −1. (+1/0) lies 1.53 eV above the valence-band top and 0.56 eV below the conduction-band bottom. (0/−1) lies 1.68 eV above the valence-band top and 0.41 eV below the conduction-band bottom.", "Counting from the valence-band top, the study from r²SCAN's energies, in HSE06's gap of 2.1 eV, has (+1/0) at 1.38 eV; (0/−1) at 1.65 eV. That puts (+1/0) 0.70 eV and (0/−1) 0.43 eV below HSE06's conduction-band bottom.", "At a charge of +1, it has 4 P at 2.33 Å, where Si had 4 P at 2.26 Å. At a charge of 0, with one unpaired electron and 77% of the atoms' spin on four P and one As, it has 4 P at 2.40 Å, where Si had 4 P at 2.26 Å. At a charge of −1, it has 4 P at 2.38 to 2.51 Å, where Si had 4 P at 2.26 Å, and lies 0.3 Å off the site.", "The charge 0 is stable by only 0.07 eV, which is within this method's error, so it may not be stable at all."]}, "run_times": {"this_property": ["Our DFT code, r²SCAN DFPT permittivity and Born charges with their ground state (8 atoms, 5×5×5 k-mesh, further k-points of its own for the field's response): 2.2 min on 4 vCPUs (Intel Xeon Platinum 8488C).", "Our DFT code, RPA@r²SCAN dielectric matrix at one q-point with its ground state (8 atoms, 4 k-points, 729 empty bands, 150 eV screening cutoff): 15 s on 16 vCPUs (AMD EPYC).", "Our DFT code, DD-RSH-CAM single point (8 atoms, 4×4×4 k-mesh): 51 s on 16 vCPUs (AMD EPYC).", "Our DFT code, DD-RSH-CAM's screened stand-in single point with band energies (8 atoms, 4×4×4 k-mesh, bands at 1 k-point): 60 s on 16 vCPUs (AMD EPYC).", "Our DFT code, r²SCAN single point (8 atoms, 4×4×4 k-mesh): 10 s on 4 vCPUs (AMD EPYC).", "Our DFT code, HSE06 single point with band energies (8 atoms, 4×4×4 k-mesh, bands at 1 k-point): 28 s on 16 vCPUs (AMD EPYC).", "Our DFT code, r²SCAN single point with band energies (8 atoms, 5×5×5 k-mesh, bands at 4 k-points): 7 s on 4 vCPUs (AMD EPYC).", "Our DFT code, r²SCAN DFPT Γ-point phonons, permittivity and Born charges with their ground state (8 atoms, 5×5×5 k-mesh, further k-points of its own for the field's response): 30 s on 16 vCPUs (AMD EPYC).", "pydefect, finite-size charge corrections, 16 runs: 2 s each on 4 vCPUs, summing to 32 s.", "Its runs, timed or not, include those on the perfect crystal, and the semilocal search for the defect's structures."]}}